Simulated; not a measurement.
{"formula": "Sr2YInS5", "space_group": "Cmc2_1", "property": "surface energy and band edges", "of": {"face": "(0 0 1)", "terminations": ["Sr, with S at 0.47 Å beneath it as cut", "S, with In at 1.01 Å beneath it as cut"]}, "method": {"name": "r²SCAN on a slab", "program": "dft"}, "notes": ["The cut breaks 14.4 Sr–S (3.16 to 3.32 Å) and 2.9 In–S (2.40 Å) bonds per nm², for the two new faces together.", "The slab's two sides differ, so its energy and stress are their means, and any pair of numbers is in the order of the terminations.", "The slab is bare and stoichiometric. A learned potential (PET-OMat) chose its cut.", "The remaining notes are on the crystal's structure and ground state.", "The gap in r²SCAN is typically 20 to 30% too narrow, by our tests."], "caution": "Some of these results are doubtful; see the notes after them.", "values": {"mean_surface_energy_J_per_m2": null, "ionisation_energy_eV": null, "electron_affinity_eV": null}, "structure": {"cell": {"a": 4.039, "b": 17.176, "c": 12.698}, "sites": [["Sr", "4a", 0, 0.1121, 0], ["Sr", "4a", 0, 0.1388, 0.3823], ["Y", "4a", 0, 0.2134, 0.6734], ["In", "4a", 0, 0.4722, 0.2364], ["S", "4a", 0, 0.052, 0.6291], ["S", "4a", 0, 0.2846, 0.0284], ["S", "4a", 0, 0.3162, 0.3161], ["S", "4a", 0, 0.3691, 0.6879], ["S", "4a", 0, 0.4918, 0.9191]], "relaxed_in": "r²SCAN", "starting_structure": "a calculated one from the Alexandria database", "slab": {"atoms": 36, "thickness_A": 25.4, "surface_cell": {"a": 4.04, "b": 8.82, "gamma": 76.8}}}, "ground_state": {"method": "r²SCAN", "program": "dft", "energy_above_hull_meV_per_atom": 14, "magnetic_order": "none"}, "notes_on_the_results": {"notes": ["As cut, the slab has an electric field inside, from a polar cut or from charge that passes between its sides, and it wasn't relaxed. Another termination of this face needn't have one. Such a field tilts a slab's levels, and makes its energy depend on its thickness. So its figures are unreliable, and none is given as a value."], "on_the_method": {"known_error": "None applies, since it gives no value."}}, "run_times": {"this_property": ["The learned potential PET-OMat, first guess at the structure, which DFT may not use (18 atoms): 9 s on 4 vCPUs (Intel Xeon).", "The learned potential PET-OMat, screening and relaxations of candidate slabs, 5 runs (at most 128 atoms): from 36 s (1 face) to 5.8 min (14 faces) on 16 vCPUs, summing to 12 min.", "r²SCAN relaxation in a fixed cell, 6 runs (cell with vacuum): from 29 s (36 atoms, 8 k-points, 7 steps) to 2.2 min (162 atoms, 2 k-points, 6 steps) on 16 vCPUs (AMD EPYC), summing to 6.8 min.", "r²SCAN single point, 7 runs: from 18 s (18 atoms, 48 k-points) to 64 s (36 atoms, 10 k-points, cell with vacuum) on 4 vCPUs (AMD EPYC), summing to 3.3 min.", "r²SCAN single point, 21 runs: from 16 s (108 atoms, 1 k-point, cell with vacuum) to 6.2 min (90 atoms, 42 k-points, cell with vacuum) on 16 vCPUs (AMD EPYC), summing to 37 min.", "r²SCAN single point (180 atoms, 21 k-points, cell with vacuum): 13 min on 32 vCPUs (Intel Xeon).", "r²SCAN single point with band energies, 3 runs (cell with vacuum): from 66 s (54 atoms, 10 k-points, bands at 21 k-points) to 9.4 min (162 atoms, 4 k-points, bands at 12 k-points) on 16 vCPUs (AMD EPYC), summing to 17 min.", "r²SCAN single point with band energies, 2 runs (18 atoms, bands at 1 k-point): 16 s (20 k-points) and 19 s (24 k-points) on 4 vCPUs (AMD EPYC).", "HSE06 single point, 4 runs: from 21 s (18 atoms, 24 k-points) to 92 s (108 atoms, 1 k-point, cell with vacuum) on 16 vCPUs (AMD EPYC), summing to 3.8 min.", "Together these used 28 vCPU-hours.", "These runs were for 8 cuts of its faces together."]}}